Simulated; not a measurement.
{"formula": "CaHf(SO4)3", "space_group": "R3c", "property": "surface energy and band edges", "of": {"face": "(1 1 -2 0)", "termination": "2 O, with O at 0.16 Å, O at 0.55 Å, S at 0.93 Å and S at 1.45 Å beneath it as cut"}, "method": {"name": "r²SCAN on a slab", "program": "dft"}, "notes": ["The cut isn't flat, but goes round some atoms.", "The slab is bare and stoichiometric. A learned potential (PET-OMat) chose its cut and starting positions, from which r²SCAN relaxed it, with its middle held.", "The values leave out spin–orbit coupling.", "The remaining notes are on the crystal's structure and ground state.", "The gap in r²SCAN is typically 20 to 30% too narrow, by our tests."], "caution": "Some of these results are doubtful; see the notes after them.", "structure": {"cell": {"a": 8.948, "c": 23.542}, "sites": [["Ca", "6a", 0, 0, -0.0015], ["Hf", "6a", 0, 0, 0.2103], ["S", "18b", 0.0702, 0.3718, 0.2763], ["O", "18b", 0.0279, 0.207, 0.5617], ["O", "18b", 0.0786, 0.2126, 0.2616], ["O", "18b", 0.0914, 0.4363, 0.6277], ["O", "18b", 0.194, 0.452, 0.3253]], "relaxed_in": "r²SCAN", "starting_structure": "a calculated one from the Materials Project", "slab": {"atoms": 170, "thickness_A": 22.4, "surface_cell": {"a": 9.4, "b": 12.97, "gamma": 86.1}}}, "values": {"surface_energy_J_per_m2": null, "ionisation_energy_eV": null, "electron_affinity_eV": null}, "ground_state": {"method": "r²SCAN", "program": "dft", "energy_above_hull_meV_per_atom": 0, "magnetic_order": "none"}, "notes_on_the_results": {"notes": ["More than 3.5 Å below the face, neighbouring atoms move 0.6 Å against each other as the slab relaxes, so it may no longer be a piece of this crystal. So its figures are unreliable, and none is given as a value.", "The cut breaks 3.3 Ca–O (2.29 Å) and 3.3 Hf–O (2.06 to 2.08 Å) bonds per nm², for the two new faces together."], "on_the_method": {"known_error": "None applies, since it gives no value."}}, "run_times": {"this_property": ["The learned potential PET-OMat, first guess at the structure, which DFT may not use (34 atoms): 10 s on 4 vCPUs (Intel Xeon).", "The learned potential PET-OMat, screening and relaxations of candidate slabs, 6 runs: from 4.5 min (at most 128 atoms, 1 face) to 17 min (at most 200 atoms, 5 faces) on 16 vCPUs, summing to 64 min.", "r²SCAN single point, 17 runs: from 33 s (34 atoms, 42 k-points) to 11 min (170 atoms, 28 k-points, cell with vacuum) on 16 vCPUs, summing to 76 min.", "r²SCAN single point, 4 runs (34 atoms): from 27 s to 69 s (both of those: 36 k-points) on 4 vCPUs, summing to 3.3 min.", "r²SCAN relaxation in a fixed cell, 2 runs (4 k-points, cell with vacuum): 70 s (102 atoms, 6 steps) and 3.6 min (170 atoms, 8 steps) on 16 vCPUs (AMD EPYC).", "r²SCAN single point with band energies (170 atoms, 6 k-points, bands at 14 k-points, cell with vacuum): 8.4 min on 16 vCPUs (AMD EPYC).", "r²SCAN single point with band energies (34 atoms, 16 k-points, bands at 1 k-point): 16 s on 4 vCPUs (AMD EPYC).", "HSE06 single point (34 atoms, 16 k-points): 33 s on 16 vCPUs (AMD EPYC).", "Together these used 41 vCPU-hours.", "These runs were for 6 cuts of its faces together."]}}